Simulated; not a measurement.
{"material": "amorphous SiO₂/largely crystalline HfO₂ with an oxide layer of 75% Ac and 25% Ce", "family": "dipole layers between amorphous silica and largely crystalline hafnia", "design": {"dopant": "Ac", "codopant": "Ce", "share": 25}, "added_cations_1e14_per_cm2": {"Ac": 5.44, "Ce": 1.81}, "method": "Learned potentials made this structure. NEP89 quenched the two films, and PET-MAD relaxed them, and then, with every mass set to 25 u, melted the middle of the stack at 5000 K, held it at 3200 K for 4.5 ps, cooled it to 1400 K in 9 ps and then to 100 K, and relaxed it. r²SCAN at 500 eV (PAW, Γ point, dipole correction) then relaxed it for up to 12 steps, towards 0.12 eV/Å. Atoms tagged 0 stayed where the potentials put them, and those tagged 2 moved as one body. The undoped stacks' and crystalline oxides' values were calculated beforehand in the DFT code, with the same PAW files. A threshold shift is the vacuum step of a blank, which is the same stack with a layer of HfO₂, less this stack's.", "check_against_measurements": "This method missed its check: for six elements, differences between mean shifts were 0.32 V off, where 0.25 was allowed and predicting no change gives 0.44. That supports a large change's direction, and not its size. The other quantities are unchecked. No measured shift was compared for Ac. No measured shift was compared for Ce.", "limits": "There is no silicon channel, gate metal or fixed charge, and the layer was put at the interface by hand. The potentials have no explicit long-range electrostatics. PET-MAD's energies favour large dipoles more than r²SCAN's do, so it probably exaggerates differences between layers. The slab's free faces can set its gap. The melt's height is fixed by an assumed volume for each oxide, which the added thickness mostly repeats.", "note": "This is one small glass. Its step scatters from glass to glass by 0.6 to 1.2 V, depending on the layer, so only the mean of many is a prediction. A state's shares are as the DFT code divides it among the atoms, and another division would give other shares.", "zero_of_the_shifts": "The blank only adds HfO₂ to HfO₂, which should shift nothing, yet its vacuum step lies 0.26 ± 0.05 V from that of the stack with no layer, for an unknown cause. So the zero of these shifts is unsure by about that much, and those from the blank were mostly more negative than the measured ones.", "threshold_shift_of_all_cells_V": {"mean": -0.518, "standard_error": 0.067, "cells": 126, "mean_from_the_stack_with_no_layer": -0.249}, "r2SCAN": {"vacuum_step_hafnia_less_silica_eV": -1.07, "slab_gap_eV": 2.292, "highest_filled_state_shares": {"O": 0.95, "Si": 0.0, "Hf": 0.04, "Ac": 0.0, "Ce": 0.0}, "lowest_empty_state_shares": {"O": 0.04, "Si": 0.0, "Hf": 0.0, "Ac": 0.0, "Ce": 0.96}, "threshold_shift_V": 0.102, "largest_force_left_eV_per_angstrom": 0.06, "dopants": {"Ac": {"effective_coordination_number": 5.85, "oxygen_bond_angstrom": 2.54, "share_of_its_oxygens_on_Si": 0.42, "share_of_its_oxygens_on_Hf": 0.46}, "Ce": {"effective_coordination_number": 5.22, "oxygen_bond_angstrom": 2.216, "share_of_its_oxygens_on_Si": 0.09, "share_of_its_oxygens_on_Hf": 0.64}}, "Si_O_Si_bridges": 43, "oxygens_on_one_Si": 10, "O_O_bonds": 0}, "structure_from_the_learned_potentials": {"cell_angstrom": [10.5, 10.5, 30.0], "elements": "O O O Si O O Si O O Si Si Si O O Si Si O Si O Si O Si Si Si O O Si O Si O O O Si Si O O Si O O Si O O Si O O O O O O O O O O Si O Si Si O O Si O O O O O O O O Si O O O O Hf Hf O O O O O O O O Hf Hf O O Hf O O O Hf O O O O Hf Hf O O O O Hf O Hf O O O Hf O Hf Hf O O O O O Hf Hf Hf O O O Hf Hf O O Hf O Hf O O O Hf O Hf O O O O Hf O Hf O O O O Ac O Ac Ac Ac O Ac Ce Ac O O O O O O Ce O O", "tags": "011011110011110001000010000011011101011110111101000011001110011110001010212112212221211212111111112222111222212212111221122122111222221121122211111111111111111111111", "positions_angstrom": [[9.99, 1.163, 5.486], [6.745, 0.744, 11.077], [4.118, 9.056, 15.327], [6.334, 0.602, 7.276], [10.358, 8.236, 9.443], [6.714, 4.893, 12.882], [7.098, 3.637, 11.96], [0.408, 5.668, 9.742], [8.33, 4.993, 7.979], [7.31, 4.896, 9.243], [0.031, 1.684, 9.401], [3.91, 7.317, 9.421], [7.93, 8.986, 10.451], [0.233, 3.14, 10.095], [10.016, 8.405, 7.867], [2.273, 7.023, 7.096], [2.165, 5.665, 6.198], [7.704, 7.475, 11.045], [5.89, 4.426, 8.562], [10.462, 2.546, 6.275], [2.137, 4.033, 8.267], [7.879, 7.685, 6.053], [2.371, 0.791, 11.223], [8.198, 4.75, 6.362], [9.816, 9.944, 7.366], [5.176, 10.099, 6.724], [4.969, 8.501, 6.946], [7.59, 0.715, 6.258], [5.375, 1.271, 11.768], [7.224, 6.39, 9.907], [8.616, 7.689, 7.49], [3.991, 0.911, 10.958], [9.308, 3.291, 13.888], [0.06, 7.042, 10.529], [2.608, 6.528, 8.621], [7.709, 3.901, 10.476], [9.007, 10.452, 6.041], [0.154, 3.547, 13.032], [2.645, 4.086, 13.752], [7.764, 0.034, 10.04], [2.011, 9.932, 12.043], [3.49, 7.952, 6.502], [3.654, 7.682, 14.695], [9.224, 6.937, 11.436], [9.19, 0.876, 9.897], [5.367, 0.874, 13.317], [8.546, 9.016, 5.289], [8.923, 4.715, 14.584], [6.987, 0.029, 8.641], [0.841, 7.789, 7.145], [8.214, 6.169, 5.519], [1.482, 3.083, 5.914], [3.333, 7.805, 13.031], [1.704, 3.484, 12.585], [6.249, 7.796, 6.208], [5.566, 3.624, 7.163], [1.3, 4.313, 9.699], [2.272, 7.145, 15.378], [1.405, 0.882, 9.891], [2.477, 4.132, 6.683], [10.492, 2.224, 7.858], [5.61, 2.928, 11.736], [4.53, 6.181, 10.309], [3.295, 8.462, 10.414], [2.152, 4.31, 11.167], [5.664, 2.043, 7.476], [4.088, 3.887, 6.535], [4.992, 8.235, 8.535], [2.463, 8.414, 11.79], [6.736, 4.058, 6.115], [8.099, 2.726, 12.893], [9.41, 3.754, 5.932], [3.643, 0.454, 22.697], [9.161, 0.488, 20.598], [2.231, 5.711, 23.182], [10.306, 2.187, 20.829], [2.495, 9.167, 21.026], [8.852, 2.212, 24.662], [8.854, 9.208, 24.663], [10.286, 5.741, 20.724], [1.116, 0.462, 22.897], [6.367, 3.963, 22.897], [0.794, 9.212, 24.709], [0.724, 7.469, 16.635], [10.147, 0.461, 24.289], [0.009, 7.475, 18.778], [5.198, 7.725, 18.891], [2.232, 9.211, 23.182], [7.886, 3.912, 19.081], [8.852, 5.713, 24.664], [7.882, 0.266, 18.974], [9.165, 3.944, 20.642], [5.257, 3.796, 18.743], [9.541, 7.98, 15.807], [7.793, 5.762, 20.984], [4.554, 2.164, 15.961], [3.877, 7.467, 20.554], [6.567, 2.207, 19.101], [8.895, 7.456, 22.704], [3.602, 9.209, 24.655], [8.895, 0.457, 22.706], [0.793, 2.212, 24.71], [1.242, 9.19, 19.371], [7.747, 2.142, 20.918], [1.251, 5.697, 19.332], [6.368, 0.464, 22.896], [3.642, 3.958, 22.699], [1.114, 3.961, 22.894], [4.895, 7.461, 24.284], [0.964, 5.516, 17.187], [7.483, 9.212, 23.19], [2.23, 2.212, 23.182], [5.282, 0.397, 18.822], [6.041, 2.212, 24.71], [1.253, 9.328, 17.22], [5.082, 2.193, 20.687], [0.018, 0.526, 18.932], [4.895, 0.46, 24.282], [10.147, 3.961, 24.288], [1.292, 2.212, 19.278], [2.537, 2.238, 20.96], [1.117, 7.46, 22.896], [6.368, 7.463, 22.899], [3.971, 3.95, 20.518], [4.895, 3.961, 24.283], [6.042, 5.711, 24.711], [7.74, 9.229, 21.09], [6.468, 9.246, 19.482], [5.031, 9.259, 20.907], [7.482, 2.212, 23.189], [3.6, 2.209, 24.652], [3.602, 5.712, 24.654], [0.795, 5.71, 24.708], [10.147, 7.46, 24.288], [2.504, 5.713, 21.019], [9.088, 7.446, 20.56], [3.644, 7.457, 22.697], [0.037, 3.879, 19.029], [10.254, 9.191, 20.74], [8.892, 3.96, 22.706], [7.482, 5.712, 23.191], [6.042, 9.214, 24.71], [3.958, 0.501, 20.628], [7.384, 2.182, 17.141], [7.807, 7.718, 19.011], [7.296, 5.654, 16.867], [4.994, 5.718, 20.6], [4.407, 5.421, 12.409], [7.193, 10.282, 15.645], [9.115, 4.048, 16.945], [3.013, 4.022, 16.343], [7.451, 6.759, 14.592], [9.341, 2.191, 15.105], [3.478, 0.192, 16.85], [6.482, 1.579, 15.071], [9.235, 10.479, 16.772], [6.841, 7.522, 12.388], [2.599, 4.061, 19.005], [2.021, 1.94, 12.291], [2.478, 7.441, 19.052], [1.239, 7.383, 11.591], [2.575, 0.39, 19.137], [6.483, 5.812, 18.878], [4.791, 6.5, 14.699], [1.749, 2.215, 17.197]]}, "structure_after_r2SCAN": {"cell_angstrom": [10.5, 10.5, 30.0], "elements": "O O O Si O O Si O O Si Si Si O O Si Si O Si O Si O Si Si Si O O Si O Si O O O Si Si O O Si O O Si O O Si O O O O O O O O O O Si O Si Si O O Si O O O O O O O O Si O O O O Hf Hf O O O O O O O O Hf Hf O O Hf O O O Hf O O O O Hf Hf O O O O Hf O Hf O O O Hf O Hf Hf O O O O O Hf Hf Hf O O O Hf Hf O O Hf O Hf O O O Hf O Hf O O O O Hf O Hf O O O O Ac O Ac Ac Ac O Ac Ce Ac O O O O O O Ce O O", "tags": "011011110011110001000010000011011101011110111101000011001110011110001010212112212221211212111111112222111222212212111221122122111222221121122211111111111111111111111", "positions_angstrom": [[9.99, 1.163, 5.486], [6.742, 0.705, 11.079], [4.155, 9.072, 15.212], [6.334, 0.602, 7.276], [10.354, 8.24, 9.44], [6.764, 4.86, 12.784], [7.107, 3.596, 11.877], [0.39, 5.68, 9.749], [8.33, 4.993, 7.979], [7.31, 4.896, 9.243], [0.027, 1.692, 9.398], [3.902, 7.326, 9.405], [7.964, 8.988, 10.41], [0.23, 3.153, 10.065], [10.016, 8.405, 7.867], [2.273, 7.023, 7.096], [2.165, 5.665, 6.198], [7.671, 7.486, 10.985], [5.89, 4.426, 8.562], [10.462, 2.546, 6.275], [2.137, 4.033, 8.267], [7.879, 7.685, 6.053], [2.391, 0.782, 11.168], [8.198, 4.75, 6.362], [9.816, 9.944, 7.366], [5.176, 10.099, 6.724], [4.969, 8.501, 6.946], [7.59, 0.715, 6.258], [5.338, 1.242, 11.692], [7.24, 6.395, 9.85], [8.616, 7.689, 7.49], [3.992, 0.897, 10.817], [9.375, 3.268, 13.672], [0.036, 7.053, 10.54], [2.608, 6.528, 8.621], [7.741, 3.864, 10.411], [9.007, 10.452, 6.041], [0.161, 3.545, 12.756], [2.617, 4.126, 13.651], [7.77, 0.033, 10.032], [2.04, 9.945, 12.033], [3.49, 7.952, 6.502], [3.718, 7.693, 14.585], [9.184, 6.949, 11.433], [9.183, 0.89, 9.895], [5.226, 0.845, 13.229], [8.546, 9.016, 5.289], [8.993, 4.689, 14.348], [6.987, 0.029, 8.641], [0.841, 7.789, 7.145], [8.214, 6.169, 5.519], [1.482, 3.083, 5.914], [3.411, 7.805, 12.919], [1.739, 3.493, 12.465], [6.249, 7.796, 6.208], [5.566, 3.624, 7.163], [1.292, 4.33, 9.672], [2.309, 7.148, 15.194], [1.39, 0.874, 9.867], [2.477, 4.132, 6.683], [10.492, 2.224, 7.858], [5.62, 2.893, 11.671], [4.559, 6.204, 10.266], [3.223, 8.478, 10.333], [2.209, 4.307, 11.07], [5.664, 2.043, 7.476], [4.088, 3.887, 6.535], [4.992, 8.235, 8.535], [2.464, 8.42, 11.747], [6.736, 4.058, 6.115], [8.119, 2.663, 12.763], [9.41, 3.754, 5.932], [3.72, 0.592, 22.345], [9.212, 0.615, 20.252], [2.308, 5.848, 22.83], [10.364, 2.299, 20.516], [2.572, 9.317, 20.675], [8.928, 2.35, 24.309], [8.93, 9.346, 24.31], [10.337, 5.892, 20.436], [1.192, 0.599, 22.544], [6.444, 4.1, 22.545], [0.871, 9.35, 24.356], [0.747, 7.572, 16.381], [10.224, 0.598, 23.937], [0.071, 7.614, 18.498], [5.275, 7.824, 18.565], [2.309, 9.348, 22.83], [7.963, 3.995, 18.762], [8.929, 5.85, 24.312], [7.926, 0.419, 18.64], [9.231, 4.065, 20.319], [5.325, 3.951, 18.417], [9.608, 8.09, 15.499], [7.85, 5.898, 20.626], [4.63, 2.395, 15.678], [3.956, 7.601, 20.191], [6.622, 2.325, 18.768], [8.972, 7.593, 22.352], [3.678, 9.346, 24.303], [8.972, 0.594, 22.353], [0.87, 2.35, 24.357], [1.3, 9.34, 19.048], [7.805, 2.267, 20.602], [1.296, 5.829, 19.057], [6.444, 0.601, 22.544], [3.719, 4.096, 22.346], [1.191, 4.098, 22.542], [4.972, 7.598, 23.931], [0.96, 5.619, 16.939], [7.56, 9.35, 22.837], [2.307, 2.35, 22.829], [5.328, 0.538, 18.479], [6.118, 2.349, 24.358], [1.278, 9.45, 16.894], [5.154, 2.326, 20.349], [0.077, 0.644, 18.626], [4.971, 0.598, 23.93], [10.224, 4.098, 23.936], [1.356, 2.33, 18.959], [2.618, 2.364, 20.625], [1.194, 7.598, 22.543], [6.445, 7.6, 22.546], [4.052, 4.087, 20.179], [4.972, 4.098, 23.93], [6.119, 5.848, 24.358], [7.795, 9.363, 20.737], [6.523, 9.374, 19.116], [5.105, 9.391, 20.556], [7.559, 2.35, 22.836], [3.677, 2.347, 24.3], [3.679, 5.85, 24.301], [0.872, 5.848, 24.356], [10.224, 7.598, 23.936], [2.579, 5.853, 20.694], [9.155, 7.6, 20.21], [3.721, 7.594, 22.345], [0.129, 4.021, 18.796], [10.323, 9.329, 20.428], [8.969, 4.097, 22.353], [7.559, 5.849, 22.838], [6.118, 9.351, 24.358], [4.029, 0.629, 20.26], [7.4, 2.295, 16.809], [7.884, 7.866, 18.659], [7.462, 5.732, 16.635], [5.061, 5.853, 20.274], [4.451, 5.409, 12.361], [7.248, 10.4, 15.319], [9.295, 4.058, 16.684], [3.121, 4.312, 16.15], [7.574, 6.802, 14.396], [9.514, 2.172, 14.866], [3.403, 0.417, 16.436], [6.496, 1.697, 14.84], [9.339, 10.596, 16.407], [6.72, 7.534, 12.254], [2.667, 4.21, 18.698], [2.097, 1.943, 12.241], [2.537, 7.566, 18.713], [1.2, 7.42, 11.61], [2.633, 0.525, 18.782], [6.586, 5.92, 18.565], [4.8, 6.466, 14.664], [1.715, 2.394, 16.912]]}, "run_times": ["melt and quench of 2 cells with the learned potential PET-MAD, 64 runs (165 atoms): 2,107 to 7,137 s each on 4 vCPUs (AMD EPYC, Intel Xeon).", "r²SCAN relaxation, 128 runs (165 atoms): 450 to 18,720 s each on 16 vCPUs (AMD EPYC, Intel Xeon).", "HSE06 single point, 4 runs (165 atoms): 809 to 3,202 s each on 16 vCPUs (AMD EPYC, Intel Xeon)."]}